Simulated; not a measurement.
{"formula": "CuScSnSe3", "space_group": "P2_1/m", "property": "orbital make-up of the electronic states", "method": {"name": "r²SCAN, with Löwdin's projections of the states", "program": "our DFT code", "known_error": "In our tests on 61 crystals, our DFT code and VASP agreed within 0.05 eV on a centre and 1 point on a share nine times in ten, but another choice of orbitals often changes a share by 10 to 60% of itself, and typically moves a centre by 0.1 eV, or by 0.3 for an early metal's d and 0.7 for a metal's p."}, "notes": ["Our DFT code projects the states on free atoms' orbitals, made orthogonal by Löwdin's method, and our own script averages over energy, so counts and shares are approximate.", "A shell's centre is the mean energy of the middle 80% of its filled states, over all its element's atoms, and its marks are the means around their 10% and 90% points. Its count includes its share of the bonds, so a formally empty shell has one too.", "Energies are from the valence-band top, and states are counted down to −12 eV, or −17 for Sc 3d, Sn 5s, Sn 5p and Se 4p. A shell may have gaps between its marks, so its centre is a mean and needn't be a level. Weight in a distant band can pull a mark far out, and the centre too.", "The shares of the highest filled and the lowest empty state are means over any states that are degenerate with them. Those within 0.3 eV can differ, since a flatter band nearby can outweigh that state.", "The rest of the states lies in shells that aren't named, such as most elements' outer s, or in no orbital, as between the atoms. Most metals' empty p shells aren't projected on, so their neighbours' counts and shares take in part of that weight.", "The d shell of Sc is wide enough to take in part of the neighbours' states, so its weight in the filled states can be too high.", "These states are calculated without spin–orbit coupling, which would split Se 4p and Sn 5p.", "The remaining notes are on the crystal's structure and ground state.", "r²SCAN puts Cu's and Ag's filled d levels too high, so such a compound's gap is typically 0.6 to 1.1 eV too narrow, and can close."], "structure": {"cell": {"a": 4.007, "b": 10.184, "c": 6.933, "beta": 106.37}, "sites": [["Cu", "2e", 0.4325, 0.25, 0.9379], ["Sc", "2a", 0, 0, 0], ["Sn", "2e", 0.607, 0.25, 0.5147], ["Se", "2e", 0.0552, 0.25, 0.1539], ["Se", "4f", 0.3712, 0.0551, 0.7313]], "relaxed_in": "r²SCAN", "starting_structure": "a calculated one from the Alexandria database"}, "values": {"filled_shells": {"Cu 3d": {"electrons_per_atom": 9.7, "centre_eV": -2.21, "lower_mark_eV": -3.6, "upper_mark_eV": -0.9}, "Sc 3d": {"electrons_per_atom": 1.7, "centre_eV": null, "lower_mark_eV": null, "upper_mark_eV": -0.9}, "Sn 5s": {"electrons_per_atom": 1.9, "centre_eV": -5.97, "lower_mark_eV": -8.7, "upper_mark_eV": -1.5}, "Sn 5p": {"electrons_per_atom": 1.7, "centre_eV": null, "lower_mark_eV": null, "upper_mark_eV": -1.1}, "Se 4p": {"electrons_per_atom": 4.7, "centre_eV": -3.09, "lower_mark_eV": -5.3, "upper_mark_eV": -0.9}}, "shares_within_0.3_eV_of_the_valence_band_top_percent": {"Se 4p": 55, "Cu 3d": 27, "Sn 5s": 6, "Sn 5p": 6, "Sc 3d": 4, "the rest": 2}, "shares_within_0.3_eV_of_the_conduction_band_bottom_percent": {"Sc 3d": 50, "Sn 5p": 31, "Se 4p": 7, "Cu 3d": 2, "the rest": 9}, "shares_of_the_highest_filled_state_percent": {"Se 4p": 46, "Cu 3d": 27, "Sn 5p": 14, "Sn 5s": 11, "the rest": 3}, "shares_of_the_lowest_empty_state_percent": {"Sc 3d": 46, "Sn 5p": 37, "Se 4p": 5, "Cu 3d": 2, "the rest": 9}}, "ground_state": {"method": "r²SCAN", "program": "our DFT code", "energy_above_hull_meV_per_atom": 37, "magnetic_order": "none"}, "notes_on_the_results": {"notes": ["Part of Sc 3d lies far down, among the s bands, which pull its lower mark down to −8.8 eV, and can pull its centre too, which comes out at −2.83 eV, so neither is given as a value.", "Part of Sn 5p lies far down, among the s bands, which pull its lower mark down to −12.4 eV, and can pull its centre too, which comes out at −4.32 eV, so neither is given as a value."]}, "run_times": {"this_property": ["Our DFT code, r²SCAN single point with density of states (12 atoms, 120 k-points, 810-point k-mesh for the density of states): 43 s on 16 vCPUs (AMD EPYC)."]}}